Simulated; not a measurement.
{"formula": "NaAgTcF6", "space_group": "P-31c", "property": "band gap", "method": {"name": "HSE06, without phonons or spin–orbit coupling", "program": "dft", "known_error": "In our one test on a magnet of a 4d or 5d metal HSE06's gap was about 2 eV wider than the measured one, and in 44 magnetic insulators of 3d metals it missed by 0.7 eV on average."}, "notes": ["Whether the gap is direct is judged in the zone of the magnetic cell, which is twice as large as the crystal's primitive cell and folds its bands.", "Excitations within a partly filled d shell can absorb light far below this gap.", "The remaining notes are on the crystal's structure and ground state.", "r²SCAN can choose the wrong magnetic order, or give one to a crystal that really has none."], "caution": "The crystal's structure or ground state is in some doubt; see the notes after the results.", "structure": {"cell": {"a": 5.703, "c": 9.475}, "sites": [["Na", "2c", "1/3", "2/3", 0.25], ["Ag", "2b", 0, 0, 0], ["Tc", "2d", "2/3", "1/3", 0.25], ["F", "12i", 0.0452, 0.3855, 0.6367]], "relaxed_in": "r²SCAN", "starting_structure": "a calculated one from the Alexandria database"}, "values": {"band_gap_eV": 4.03, "gap_type": "indirect, but nearly direct", "least_direct_gap_eV": 4.04}, "ground_state": {"method": "r²SCAN", "program": "dft", "energy_above_hull_meV_per_atom": 13, "band_gap_eV": 2.49, "magnetic_order": "antiferromagnetic", "kind_of_order_is_decided_in_this_method": false}, "notes_on_the_results": {"notes": ["The remaining notes are on the crystal's structure and ground state.", "The magnetic order is undecided, since the lowest states are too close to rank with confidence.", "The gap depends on the order: in r²SCAN and on the same k-points, another state, with a net moment of 3.0 μB per formula unit, has a gap that is 0.17 eV narrower."]}, "run_times": {"this_property": ["HSE06 single point with band energies (36 atoms, 16 k-points, bands at 5 k-points, spin-polarised): 1.8 min on 32 vCPUs (Intel Xeon)."]}}